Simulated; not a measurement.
{"formula": "Ni2NbGa", "space_group": "Fm-3m", "property": "relaxed structure and ground state", "method": {"name": "rev-vdW-DF2", "program": "VASP 6.6.1", "in_general": "The crystal is relaxed with density functional theory in VASP, a plane-wave PAW code, using rev-vdW-DF2, a nonlocal van der Waals functional, with spin. DFT starts from a learned potential's guess (PET-MAD or PET-OMat) where that lies near the starting structure, and from the starting structure too where the guess goes far. A few collinear magnetic orders are tried wherever a moment survives, and the relaxation keeps the starting symmetry unless such an order lowers it. All this is at 0 K, for perfectly ordered crystals, without zero-point energy, spin–orbit coupling or a Hubbard U. VASP gives the energies, forces and stresses, and our own optimiser moves the atoms and the cell, with the stress corrected for the finite cutoff."}, "structure": {"cell": {"a": 5.957}, "sites": [["Ni", "8c", 0.25, 0.25, 0.25], ["Nb", "4a", 0, 0, 0], ["Ga", "4b", 0.5, 0.5, 0.5]], "relaxed_in": "rev-vdW-DF2", "starting_structure": "a calculated one from the Materials Project", "before_relaxation": {"space_group": "Fm-3m", "cell": {"a": 5.947}, "sites": [["Ni", "8c", 0.25, 0.25, 0.25], ["Nb", "4a", 0, 0, 0], ["Ga", "4b", 0.5, 0.5, 0.5]]}}, "values": {"volume_Å3_per_atom": 13.21, "density_g_per_cm3": 8.8, "formation_energy_eV_per_atom": -0.35, "band_gap_eV": 0.0, "magnetic_order": "none"}, "notes_on_the_results": {"notes": ["Relaxed Ni₂NbGa: space group Fm-3m, 4 atoms in the primitive cell, 13.21 Å³ per atom, 8.80 g/cm³", "Neighbours: Ni has 4 Nb at 2.58 Å, 4 Ga at 2.58 Å and 6 Ni at 2.98 Å. Nb has 8 Ni at 2.58 Å and 6 Ga at 2.98 Å. Ga has 8 Ni at 2.58 Å and 6 Nb at 2.98 Å.", "Formation energy: −0.350 eV per atom, from ferromagnetic fcc Ni (space group Fm-3m), bcc Nb (space group Im-3m) and α-Ga (space group Cmce).", "Magnetism: no moments. No lower state came from starting with parallel spins.", "Band gap (rev-vdW-DF2): none, so it is a metal. The density of states at the Fermi level, averaged over about 0.1 eV, is 0.56 per eV per atom."]}, "run_times": {"this_calculation": ["VASP, rev-vdW-DF2 single point, 4 runs (4 atoms, light settings): from 22 s (432 k-points) to 37 s (432 k-points, spin-polarised) on 16 vCPUs (AMD EPYC), summing to 1.9 min.", "The learned potential PET-OMat, finite-difference Hessian to precondition DFT's relaxation, 2 runs (4 atoms): 11 to 12 s each on 4 vCPUs (AMD EPYC).", "VASP, rev-vdW-DF2 relaxation, 2 runs (4 atoms): 59 s (7×7×7 k-mesh, 3 steps) and 5.2 min (13×13×13 k-mesh, 8 steps) on 16 vCPUs (AMD EPYC).", "VASP, rev-vdW-DF2 single point with band energies (4 atoms, 1,024 k-points, bands at 83 k-points): 49 s on 16 vCPUs (AMD EPYC).", "Together these used 2.4 vCPU-hours."]}}